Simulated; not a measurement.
{"formula": "CuCo2Cl6", "space_group": "C2/c", "property": "electric field gradients and quadrupole couplings", "method": {"name": "r²SCAN+U+rVV10 (U = 2.3 eV on Co)", "program": "dft", "known_error": "In our tests on 74 crystals, none a known magnet or with a U, 83 quadrupole couplings lay typically 10% from the measured ones, but small ones can be far off, and in four salts with nearly degenerate d orbitals Fe's Mössbauer splittings were mostly 1.6 to 3 times too large."}, "notes": ["The gradients are for atoms at rest. Vzz is the tensor's principal value of largest size. A coupling is the size of eQVzz/h, for the isotope's tabulated quadrupole moment Q (Stone, IAEA, INDC(NDS)-0833, 2021). A site's number counts its element's sites in the structure's order.", "The gradients are those of the magnetic state, whose order, uneven filling of the orbitals or slight distortion can give a site a gradient or an asymmetry that the structure's symmetry forbids. Where it makes a site's atoms differ, the largest is given. An NQR line leaves out the hyperfine field of that order, which would split it.", "The remaining notes are on the crystal's structure and ground state.", "r²SCAN binds monovalent Cu in halides too weakly against divalent Cu and the metal, by 0.3 to 0.5 eV for each Cu atom in our tests against measurement. So it makes the real CuCl, CuBr and CuI unstable, and halides with less Cu too stable.", "r²SCAN+U+rVV10 can choose the wrong magnetic order, or give one to a crystal that really has none."], "caution": "Some of these results are doubtful; see the notes after them.", "values": {"sites": {"Cu": {"Vzz_1e21_V_per_m2": -14.5, "asymmetry": 0.06, "Vzz_axis": "along b", "isotope": "63Cu", "quadrupole_coupling_size_MHz": 77.1, "highest_NQR_line_MHz": 38.6}, "Co": {"Vzz_1e21_V_per_m2": 2.55, "asymmetry": 0.21, "isotope": "59Co", "quadrupole_coupling_size_MHz": 25.9, "highest_NQR_line_MHz": 5.52}, "Cl1": {"Vzz_1e21_V_per_m2": 12.1, "asymmetry": 0.87, "isotope": "35Cl", "quadrupole_coupling_size_MHz": 23.9, "highest_NQR_line_MHz": 13.4}, "Cl2": {"Vzz_1e21_V_per_m2": -12.4, "asymmetry": 0.98, "isotope": "35Cl", "quadrupole_coupling_size_MHz": 24.4, "highest_NQR_line_MHz": 14.0}, "Cl3": {"Vzz_1e21_V_per_m2": -10.2, "asymmetry": 0.86, "isotope": "35Cl", "quadrupole_coupling_size_MHz": 20.1, "highest_NQR_line_MHz": 11.2}}}, "structure": {"cell": {"a": 13.361, "b": 11.38, "c": 6.202, "beta": 115.97}, "sites": [["Cu", "4e", 0, 0.1719, 0.25], ["Co", "8f", 0.1931, 0.4067, 0.3071], ["Cl", "8f", 0.1226, 0.0937, 0.6005], ["Cl", "8f", 0.1189, 0.237, 0.1088], ["Cl", "8f", 0.1299, 0.4234, 0.5925]], "relaxed_in": "r²SCAN+U+rVV10 (U = 2.3 eV on Co)", "starting_structure": "a calculated one from the Alexandria database"}, "ground_state": {"method": "r²SCAN+U+rVV10", "program": "dft", "energy_above_hull_meV_per_atom": 91, "magnetic_order": "antiferromagnetic"}, "notes_on_the_results": {"notes": ["By Löwdin's projections, Cu's d orbitals hold 9.42 electrons, and dxy + dx²−y² − (dxz + dyz)/2 − dz² is −0.52, with z along the axis of Vzz. These counts move charge from anions to cations, so they compare only between sites with like neighbours, and to about 0.03 electron. A positive imbalance makes Vzz more positive, but uneven p orbitals, which aren't counted, often outweigh it.", "Where the asymmetry is near 1, Vzz's sign and axis say little.", "The remaining notes are on the crystal's structure and ground state.", "The crystal's relaxation moved far from the starting structure.", "The electrons with a U may settle in several states, and this is the lowest that a search found in this cell.", "The crystal has moments on Cu, which has no U, and in our tests on such compounds the gap in r²SCAN+U+rVV10 was typically a third of HSE06's."]}, "run_times": {"this_property": ["r²SCAN+U+rVV10 single point with electric field gradients (18 atoms, 96 k-points, spin-polarised): 97 s on 16 vCPUs (AMD EPYC).", "r²SCAN+U+rVV10 single point (18 atoms, 96 k-points, spin-polarised): 1.9 min on 16 vCPUs (Intel Xeon).", "Together these used 56 vCPU-minutes."]}}